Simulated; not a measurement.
{"formula": "C2H8Cl3CuN", "space_group": "P-1", "property": "Bader charges", "method": {"name": "r²SCAN+rVV10, with Bader's analysis of the density", "program": "our DFT code", "known_error": "In our tests on over 100 crystals, our DFT code's and VASP's mean charges of an element differed by 0.01 e in the median, and by about 0.3 e at most, in perchlorates, where our DFT code's match a calculation with all the electrons."}, "notes": ["Sites are numbered by element in the order of the structure's list, and are given only where an element's atoms differ by 0.05 e or more.", "A Bader charge is not an oxidation state: in a salt it's usually smaller, and in an alloy it also counts how the atoms share the space.", "Our own script averages the atoms' charges, and gives any maximum of the density on a bond between two like atoms of a non-metal or metalloid to those atoms.", "The remaining notes are on the crystal's structure and ground state.", "r²SCAN binds monovalent Cu in halides too weakly against divalent Cu and the metal, by 0.3 to 0.5 eV for each Cu atom in our tests against measurement. So it makes the real CuCl, CuBr and CuI unstable, and halides with less Cu too stable.", "Without a U, the gap in r²SCAN+rVV10 of a compound with moments on an open d shell can be several times too narrow.", "r²SCAN+rVV10 can choose the wrong magnetic order, or give one to a crystal that really has none."], "caution": "The crystal's structure or ground state is in some doubt; see the notes after the results.", "values": {"mean_charges_e": {"N": -1.11, "H": 0.18, "Cu": 0.99, "C": 0.26, "Cl": -0.6}, "charges_of_unlike_sites_e": {"H1": 0.07, "H2": 0.05, "H3": 0.48, "H4": 0.09, "H5": 0.09, "H6": 0.48, "H7": 0.08, "H8": 0.48, "H9": 0.09, "H10": 0.07, "H11": 0.47, "H12": 0.09, "H13": 0.07, "H14": 0.08, "H15": 0.06, "H16": 0.07, "Cl1": -0.62, "Cl2": -0.64, "Cl3": -0.62, "Cl4": -0.56, "Cl5": -0.54, "Cl6": -0.63}, "mean_basin_volumes_Å3": {"N": 10.2, "H": 5.3, "Cu": 11.7, "C": 9.5, "Cl": 29.1}}, "structure": {"cell": {"a": 8.259, "b": 9.473, "c": 10.366, "alpha": 74.65, "beta": 69.29, "gamma": 65.58}, "sites": [["N", "2i", 0.1244, 0.4925, 0.2339], ["N", "2i", 0.2028, 0.9712, 0.6734], ["H", "2i", 0.0109, 0.6669, 0.7142], ["H", "2i", 0.0174, 0.9157, 0.6177], ["H", "2i", 0.0156, 0.587, 0.207], ["H", "2i", 0.0525, 0.883, 0.3661], ["H", "2i", 0.0662, 0.0237, 0.2137], ["H", "2i", 0.1067, 0.4889, 0.338], ["H", "2i", 0.118, 0.3556, 0.1076], ["H", "2i", 0.1964, 0.0542, 0.7241], ["H", "2i", 0.226, 0.8006, 0.8489], ["H", "2i", 0.2362, 0.2479, 0.2385], ["H", "2i", 0.2786, 0.9899, 0.5717], ["H", "2i", 0.289, 0.6326, 0.1664], ["H", "2i", 0.3021, 0.7259, 0.6878], ["H", "2i", 0.3184, 0.5178, 0.0421], ["H", "2i", 0.4124, 0.4275, 0.1872], ["H", "2i", 0.44, 0.8059, 0.7252], ["Cu", "2i", 0.3525, 0.1437, 0.9137], ["Cu", "2i", 0.4198, 0.3462, 0.5716], ["C", "2i", 0.0113, -0.0033, 0.6781], ["C", "2i", 0.117, 0.3458, 0.2148], ["C", "2i", 0.2999, 0.8137, 0.7388], ["C", "2i", 0.2989, 0.5199, 0.1511], ["Cl", "2i", 0.0681, 0.1701, 0.9185], ["Cl", "2i", 0.197, 0.3064, 0.5243], ["Cl", "2i", 0.3018, 0.4021, 0.8271], ["Cl", "2i", 0.3094, 0.6073, 0.474], ["Cl", "2i", 0.4119, 0.8817, 0.0067], ["Cl", "2i", 0.4436, 0.9146, 0.3548]], "relaxed_in": "r²SCAN+rVV10", "starting_structure": "a calculated one from the Materials Project"}, "ground_state": {"method": "r²SCAN+rVV10", "program": "our DFT code", "energy_above_hull_meV_per_atom": 60, "magnetic_order": "ferrimagnetic", "kind_of_order_is_decided_in_this_method": false}, "notes_on_the_results": {"notes": ["The remaining notes are on the crystal's structure and ground state.", "The magnetic order is undecided, since the lowest states are too close to rank with confidence.", "The gap depends on the order: in r²SCAN+rVV10 and on the same k-points, another state, with opposed spins and no net moment, has a gap that is 0.07 eV wider."]}, "run_times": {"this_property": ["Our DFT code, r²SCAN+rVV10 single point with Bader charges (60 atoms, 72 k-points, spin-polarised): 3.5 min on 16 vCPUs (AMD EPYC)."]}}